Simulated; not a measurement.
{"formula": "Y2PdGa7", "space_group": "P4mm", "property": "optical response and colour of a metal", "method": {"name": "r²SCAN", "program": "dft", "known_error": "In our tests on 21 metals, its reflectance near 633 nm missed the measured one by 4 percentage points in the median, but by 19 to 28 in copper, TiN and AuAl₂, and in an earlier test by 38 in VN."}, "notes": ["The spectrum is that of independent particles, without local fields or spin–orbit coupling. The free electrons' damping isn't calculated, but taken as 0.1 eV. The transitions between bands are smeared by 0.1 eV, and their lifetimes, which would smooth peaks and dips, are left out.", "A reflectance is a flat surface's at normal incidence, and the colour is that of its mirror reflection in daylight. They and ε are means over polarisations. The film is free-standing and has that mean ε, and the sunlight is AM1.5G. The sphere is far smaller than the wavelength, and a value for a range is a mean over photon energy.", "The lowest plasmon is taken as the first energy at which ε₁ rises through zero with an ε₂ under 2, or under 5 if that zero is sharp. The strongest peak of energy loss can lie far higher. Over 8 eV ε₁ often grazes zero, so the plasmon can be many eV wide, and another zero could have counted. Its energy hasn't been tested against measurement."], "values": {"unscreened_plasma_energy_of_free_electrons_eV": 3.4, "least_unscreened_plasma_energy_over_polarisations_eV": 2.08, "polarisation_of_plasmon_and_onset": "across c", "lowest_plasmon_eV": 14.01, "interband_onset_eV": null, "reflectance_percent": {"450 nm": 60, "550 nm": 63, "633 nm": 65, "650 nm": 64}, "permittivity_at_633_nm": {"ε1": -5.6, "ε2": 34}, "interband_ε2": {"0.5 eV": 67, "0.75 eV": 56, "1 eV": 43, "1.25 eV": 47, "1.5 eV": 40, "2 eV": 33, "3 eV": 18, "5 eV": 8.2}, "plasmonic_quality_−ε1/ε2_at_633_nm": 0.16, "colour_CIELAB": {"L*": 84, "a*": 0, "b*": 2, "C*": 2}, "sunlight_absorbed_by_an_opaque_piece_percent": 35, "daylight_through_a_10_nm_film_percent": 15, "width_of_hyperbolic_range_eV": 0.0, "absorption_of_a_small_sphere_in_water_um2_per_um3": {"400 to 700 nm": 11, "700 to 1350 nm": 3.4}, "mean_interband_ε2_from_800_to_2500_nm": 49}, "structure": {"cell": {"a": 4.183, "c": 10.752}, "sites": [["Y", "1a", 0, 0, 0], ["Y", "1b", 0.5, 0.5, 0.491], ["Pd", "1a", 0, 0, 0.3633], ["Ga", "1a", 0, 0, 0.5874], ["Ga", "1b", 0.5, 0.5, 0.0938], ["Ga", "1b", 0.5, 0.5, 0.8704], ["Ga", "2c", 0.5, 0, 0.239], ["Ga", "2c", 0.5, 0, 0.734]], "relaxed_in": "r²SCAN", "starting_structure": "a guess, made by putting other elements into another crystal's structure, and relaxing or resizing it with learned potentials"}, "ground_state": {"method": "r²SCAN", "program": "dft", "energy_above_hull_meV_per_atom": 43, "magnetic_order": "none"}, "notes_on_the_results": {"notes": ["The free electrons' plasma energy is 3.40 eV (3.9 across c and 2.1 along c). The plasmon is given for light polarised across c, where the crystal conducts best. That polarisation's ε₁ first rises through zero at 1.00 eV, but with an ε₂ of 45 that is too damped to count as a plasmon. The lowest zero that is sharp, or has little loss, is the plasmon at 14.01 eV.", "For light polarised across c, the ε₂ of the transitions between bands is already over 1 at 0.3 eV, the lowest energy that is looked at, so no onset is given. A clear window, in which it stays under 1 just above the plasmon, is looked for only where the plasmon lies under 5 eV.", "At 633 nm, depending on the polarisation, it reflects 66% across c and 63% along c, a contrast of 3 points.", "The absorption of a small sphere of it in water has no strong, clear peak between 0.5 and 5 eV, but rises to 61 μm² per μm³ by 5 eV. The sphere's plasmon needs ε₁ near −3.5 and a small ε₂.", "From 1.17 eV to 1.87 eV, ε₁ is negative for one polarisation and positive for another, and that is the widest of several such stretches. But to count as hyperbolic it has to be larger in size than ε₂ in both, and no such range is 0.05 eV wide. Within that stretch it comes nearest at 1.51 eV, where ε is −4.1 + 38i across c and 4.9 + 44i along c."]}, "run_times": {"this_property": ["r²SCAN single point with independent-particle optics (10 atoms, 324 k-points, 162-point k-mesh for the optics, 136 bands, k·p interpolation between the k-points): 52 s on 4 vCPUs (AMD EPYC)."]}}